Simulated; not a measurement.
{"formula": "InTiSbO6", "space_group": "P-31c", "property": "band gap", "method": {"name": "HSE06, without phonons or spin–orbit coupling, but for the values that name the coupling", "program": "dft"}, "notes": ["HSE06's band edges were sought on its k-mesh, at points where the ground state's bands lie at or near their edges, and where its own levels pointed to a narrower gap. So a place that symmetry doesn't fix is usually taken from those bands, and is only rough.", "The change that spin–orbit coupling makes to the gap is from HSE06 made self-consistent with it.", "Coordinates of k are in the reciprocal axes of the conventional cell."], "structure": {"cell": {"a": 5.147, "c": 9.165}, "sites": [["In", "2b", 0, 0, 0], ["Ti", "2c", "1/3", "2/3", 0.25], ["Sb", "2d", "2/3", "1/3", 0.25], ["O", "12i", 0.0027, 0.3555, 0.1345]], "relaxed_in": "r²SCAN", "starting_structure": "a calculated one from the Alexandria database"}, "values": {"band_gap_eV": 4.28, "gap_type": "indirect", "valence_top_at": "near k = (0.25, 0, 0)", "conduction_bottom_at": "Γ", "least_direct_gap_eV": 4.35, "least_direct_gap_at": "Γ", "band_gap_with_spin_orbit_eV": 4.29, "least_direct_gap_with_spin_orbit_eV": 4.35}, "ground_state": {"method": "r²SCAN", "program": "dft", "energy_above_hull_meV_per_atom": 48, "band_gap_eV": 3.19, "band_gap_with_spin_orbit_eV": 3.2, "magnetic_order": "none"}, "notes_on_the_results": {"on_the_method": {"known_error": "In our tests on 35 oxides of early transition metals to which it gave over 4 eV, HSE06's gap was always wider than the measured one, mostly an edge of absorption, by 1.0 eV on average."}}, "run_times": {"this_property": ["HSE06 single point with band energies (18 atoms, 32 k-points, bands at 3 k-points): 22 s on 16 vCPUs (AMD EPYC).", "HSE06 single point (18 atoms, 32 k-points): 16 s on 16 vCPUs (AMD EPYC).", "HSE06+SOC single point (18 atoms, 32 k-points): 85 s on 16 vCPUs (AMD EPYC).", "Together these used 33 vCPU-minutes."]}}